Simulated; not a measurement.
{"formula": "InTeI", "space_group": "P2_1/c", "property": "phonon spectrum", "method": {"name": "harmonic phonons by finite displacements in r²SCAN+rVV10", "program": "The DFT code for the forces and phonopy 4.13 for the interpolation, with our own scripts for the force constants and sums", "known_error": "In our tests of r²SCAN on insulators without moments, the highest optical frequency at Γ, without any longitudinal shift, was typically 1.3% from the measured one (91 crystals) and the entropy at 298 K 1.2% (62), with nine in ten within about 6 and 4%, but one soft polar mode was 30% too low."}, "notes": ["The force constants are from frozen waves at 8 distinct wavevectors, on a superlattice that is at least 15 Å across.", "The LO–TO splitting is from Born charges and ε∞ found by perturbation theory with r²SCAN.", "The optical frequencies at Γ are without the shift of the longitudinal modes.", "The sums over the modes are given whether or not the crystal survives to each temperature, and leave out anharmonicity and thermal expansion.", "An instability between the calculated wavevectors could be missed, as could a weak one to a uniform strain.", "The Debye temperature is that of a Debye spectrum with the same mean frequency, and can lie far from the usual one, which rests on the sound waves.", "The dispersion's lines are in the reciprocal axes of the conventional cell, and run from Γ up to the wave that doubles the primitive cell. A point with * is interpolated, which is least sure for the lowest branches, and can make a real mode imaginary. At ζ = 0 the longitudinal modes have their shift for that direction.", "Wavevectors q are in the reciprocal axes of the conventional cell.", "The values leave out spin–orbit coupling.", "The remaining notes are on the crystal's structure and ground state.", "The gap in r²SCAN+rVV10 is typically 20 to 30% too narrow, by our tests.", "With spin–orbit coupling a gap in r²SCAN+rVV10 is usually too narrow, so it needn't be nearer the real one than the gap without."], "structure": {"cell": {"a": 8.061, "b": 7.739, "c": 8.412, "beta": 116.94}, "sites": [["In", "4e", 0.0327, 0.1957, 0.3874], ["Te", "4e", 0.1921, 0.6384, 0.9348], ["I", "4e", 0.3362, 0.1101, 0.1004]], "relaxed_in": "r²SCAN+rVV10", "starting_structure": "a measured one from the Crystallography Open Database"}, "values": {"has_imaginary_modes": false, "highest_frequency_cm-1": 198, "optical_frequencies_at_gamma_cm-1": [25, 26, 32, 33, 35, 38, 42, 46, 48, 49, 50, 53, 66, 67, 72, 73, 80, 116, 118, 121, 134, 138, 141, 150, 160, 166, 168, 177, 180, 180, 183, 185, 191], "highest_longitudinal_frequency_at_gamma_cm-1": 198, "frequencies_at_zone_boundary_cm-1": {"q = (1/2, 0, 0)": [11, 20, 27, 30, 33, 35, 39, 40, 40, 41, 45, 48, 49, 50, 53, 62, 66, 71, 74, 76, 115, 117, 121, 135, 137, 141, 150, 159, 166, 168, 177, 179, 181, 185, 185, 197], "q = (1/2, 0, 1/2)": [15, 15, 26, 26, 34, 34, 38, 38, 42, 42, 49, 49, 52, 52, 54, 54, 61, 61, 83, 83, 114, 114, 129, 129, 138, 138, 164, 164, 168, 168, 179, 179, 182, 182, 188, 188], "q = (0, 1/2, 0)": [21, 21, 28, 28, 32, 32, 37, 37, 43, 43, 49, 49, 50, 50, 52, 52, 59, 59, 81, 81, 118, 118, 130, 130, 137, 137, 155, 155, 174, 174, 180, 180, 183, 183, 191, 191], "q = (1/2, 1/2, 1/2)": [22, 22, 28, 28, 35, 35, 38, 38, 39, 39, 49, 49, 49, 49, 56, 56, 66, 66, 78, 78, 119, 119, 126, 126, 138, 138, 156, 156, 172, 172, 180, 180, 181, 181, 192, 192], "q = (0, 0, 1/2)": [24, 24, 26, 26, 33, 33, 42, 42, 47, 47, 49, 49, 53, 53, 56, 56, 59, 59, 80, 80, 112, 112, 129, 129, 138, 138, 162, 162, 166, 166, 180, 180, 182, 182, 190, 190], "q = (1/2, 1/2, 0)": [26, 26, 34, 34, 37, 37, 40, 40, 41, 41, 47, 47, 51, 51, 52, 52, 60, 60, 79, 79, 116, 116, 129, 129, 138, 138, 155, 155, 170, 170, 178, 178, 183, 183, 194, 194], "q = (0, 1/2, 1/2)": [29, 29, 30, 30, 34, 34, 40, 40, 44, 44, 48, 48, 52, 52, 53, 53, 67, 67, 75, 75, 118, 118, 124, 124, 138, 138, 156, 156, 172, 172, 178, 178, 184, 184, 192, 192]}, "dispersion_cm-1": {"(ζ, 0, 0)": {"ζ = 0": [0, 0, 0, 25, 26, 31, 33, 35, 38, 42, 46, 48, 50, 50, 53, 67, 67, 72, 73, 80, 116, 118, 121, 134, 138, 141, 150, 160, 166, 170, 177, 180, 180, 183, 185, 197], "ζ = 1/4*": [7, 12, 18, 27, 32, 32, 35, 37, 40, 44, 45, 48, 49, 50, 52, 64, 66, 72, 73, 79, 115, 118, 121, 134, 137, 141, 150, 160, 166, 169, 177, 179, 181, 184, 185, 197], "ζ = 1/2": [11, 20, 27, 30, 33, 35, 39, 40, 40, 41, 45, 48, 49, 50, 53, 62, 66, 71, 74, 76, 115, 117, 121, 135, 137, 141, 150, 159, 166, 168, 177, 179, 181, 185, 185, 197]}, "(0, ζ, 0)": {"ζ = 0": [0, 0, 0, 25, 26, 31, 33, 35, 40, 42, 46, 48, 49, 50, 58, 66, 67, 72, 74, 80, 116, 118, 121, 134, 138, 141, 150, 160, 168, 177, 178, 180, 183, 185, 185, 191], "ζ = 1/4*": [10, 16, 25, 27, 30, 34, 35, 35, 40, 43, 45, 47, 49, 50, 55, 60, 63, 67, 78, 81, 116, 120, 123, 135, 135, 140, 152, 159, 170, 177, 179, 180, 182, 185, 188, 192], "ζ = 1/2": [21, 21, 28, 28, 32, 32, 37, 37, 43, 43, 49, 49, 50, 50, 52, 52, 59, 59, 81, 81, 118, 118, 130, 130, 137, 137, 155, 155, 174, 174, 180, 180, 183, 183, 191, 191]}, "(0, 0, ζ)": {"ζ = 0": [0, 0, 0, 25, 26, 33, 35, 35, 38, 42, 46, 48, 50, 51, 53, 67, 67, 72, 73, 80, 116, 118, 121, 134, 138, 141, 160, 164, 166, 170, 177, 180, 180, 183, 185, 196], "ζ = 1/4*": [14, 14, 24, 27, 28, 34, 36, 40, 41, 44, 47, 48, 49, 53, 54, 60, 64, 68, 77, 80, 114, 115, 124, 134, 135, 140, 161, 163, 166, 168, 179, 181, 181, 183, 187, 194], "ζ = 1/2": [24, 24, 26, 26, 33, 33, 42, 42, 47, 47, 49, 49, 53, 53, 56, 56, 59, 59, 80, 80, 112, 112, 129, 129, 138, 138, 162, 162, 166, 166, 180, 180, 182, 182, 190, 190]}}, "density_of_states": {"bin_width_cm-1": 10, "percent_of_modes": [0, 2, 7, 12, 14, 9, 5, 4, 2, 0, 0, 6, 4, 7, 0, 4, 4, 8, 8, 4]}, "mean_frequency_cm-1": 96, "mean_frequency_by_element_cm-1": {"In": 116, "Te": 106, "I": 66}, "debye_temperature_of_the_mean_frequency_K": 183, "widest_gap_cm-1": 28, "branch_groups": [{"branches": 20, "range_cm-1": [0, 84], "kinetic_energy_percent": {"I": 49, "In": 27, "Te": 24}}, {"branches": 6, "range_cm-1": [112, 141], "kinetic_energy_percent": {"Te": 72, "In": 17, "I": 12}}, {"branches": 10, "range_cm-1": [150, 198], "kinetic_energy_percent": {"In": 56, "Te": 28, "I": 16}}], "zero_point_energy_meV_per_atom": 17.8, "vibrational_free_energy_meV_per_atom": {"50 K": 15, "100 K": 5, "200 K": -30, "298 K": -77, "600 K": -264, "1000 K": -573}, "vibrational_entropy_J_per_K_mol_atoms": {"50 K": 12.9, "100 K": 25.2, "200 K": 40.7, "298 K": 50.3, "600 K": 67.6, "1000 K": 80.2}, "isochoric_heat_capacity_J_per_K_mol_atoms": {"50 K": 14.5, "100 K": 20.6, "200 K": 23.7, "298 K": 24.3, "600 K": 24.8, "1000 K": 24.9}, "isochoric_specific_heat_at_298_K_J_per_g_K": 0.198, "mean_on_site_force_constant_N_per_m": {"In": 118, "Te": 105, "I": 50}, "rms_displacement_along_one_axis_at_298_K_Å": {"In": 0.161, "Te": 0.154, "I": 0.193}, "rms_displacement_along_one_axis_at_0_K_Å": {"In": 0.046, "Te": 0.044, "I": 0.054}, "rms_displacement_by_axis_at_298_K_Å": {"In": {"a": 0.194, "b": 0.139, "c": 0.144}, "Te": {"a": 0.166, "b": 0.15, "c": 0.142}, "I": {"a": 0.193, "b": 0.18, "c": 0.209}}}, "ground_state": {"method": "r²SCAN+rVV10", "program": "dft", "energy_above_hull_meV_per_atom": 0, "magnetic_order": "none"}, "notes_on_the_results": {"notes": ["The zone's boundary is listed only where a wave doubles the cell. The softest mode there has 35% of its kinetic energy on Te, 33% on In and 32% on I, and moves the atoms mostly along b."]}, "run_times": {"this_property": ["r²SCAN+rVV10 single point (12 atoms, 48 k-points): 27 s on 4 vCPUs (AMD EPYC).", "r²SCAN+rVV10 single point, 81 runs: from 10 s (12 atoms, 48 k-points) to 57 s (24 atoms, 24 k-points) on 16 vCPUs, summing to 36 min.", "r²SCAN DFPT permittivity and Born charges with their ground state (12 atoms, 32 k-points, 120-point k-mesh for the density and further k-points of its own for the field's response): 94 s on 16 vCPUs (AMD EPYC).", "phonopy, phonon spectrum and thermal properties from given force constants (12 atoms): 3 s on 4 vCPUs (AMD EPYC).", "phonopy, phonon density of states from given force constants (12 atoms): 2 s on 4 vCPUs (AMD EPYC).", "phonopy, phonon dispersion from given force constants (12 atoms): 1 s on 4 vCPUs (AMD EPYC).", "Together these used 10 vCPU-hours."]}}